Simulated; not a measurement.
{"formula": "CoPd2F9", "space_group": "C2", "property": "refractive index and optical absorption", "method": {"name": "r²SCAN+U by independent particles, moved to HSE06's gap, without excitons, local fields, phonons or spin–orbit coupling", "program": "dft"}, "notes": ["Those differ slightly, which adds to the error of any difference between the runs, and can by itself fail a check.", "HSE06 can hold up moments and open a false gap in a compound that is really a metal, as many with one d electron or a mixed valence are.", "Coordinates of k are in the reciprocal axes of the conventional cell.", "The remaining notes are on the crystal's structure and ground state.", "r²SCAN+U can choose the wrong magnetic order, or give one to a crystal that really has none.", "With a U, an order of the d orbitals can distort a crystal far more than it really does."], "caution": "Some of these results are doubtful; see the notes after them.", "structure": {"cell": {"a": 8.57, "b": 4.865, "c": 7.201, "beta": 90.03}, "sites": [["Co", "2a", 0, 0, 0], ["Pd", "4c", 0.1722, 0.5047, 0.3358], ["F", "2b", 0, 0.6448, 0.5], ["F", "4c", 0.0253, 0.3266, 0.1736], ["F", "4c", 0.1543, 0.8574, 0.8208], ["F", "4c", 0.1619, 0.823, 0.1774], ["F", "4c", 0.171, 0.1743, 0.4986]], "relaxed_in": "r²SCAN+U (U = 2.3 eV on Co)", "starting_structure": "a calculated one, made by putting other elements into a structure from the Materials Project or the Crystallography Open Database and relaxing it with the learned potential PET-OMat"}, "values": {"refractive_index_at_589_nm": null, "onset_of_direct_absorption_at_1_per_μm_eV": null}, "ground_state": {"method": "r²SCAN+U", "program": "dft", "energy_above_hull_meV_per_atom": 67, "magnetic_order": "ferrimagnetic"}, "notes_on_the_results": {"notes": ["The unshifted direct gap is under 0.15 eV. The dipoles grow as one over that gap, and a shift doesn't shrink them, so the absorption near the edge can be far too high. So none of the figures in these notes is given as a value.", "Optical spectrum by independent particles, in the DFT code with r²SCAN+U, without excitons, local fields, phonons or spin–orbit coupling. Every transition is moved up by 0.76 eV, which makes the least direct gap 0.88 eV, as in HSE06. The band gap in HSE06 is 0.84 eV, and without phonons nothing is absorbed between the two.", "The transition across r²SCAN+U's least direct gap, at the zone-boundary point k = (1, 0, −0.5), is weak: its Kane energy 2|p|²/m is 0.02 eV, as a mean over polarisations. No transition at that point up to 3.0 eV higher has a mean Kane energy of 1 eV.", "Averaged over polarisations, absorption reaches 1 per μm (10⁴ cm⁻¹) at 0.91 eV, which is 0.07 eV above the band gap of 0.84 eV, and 10 per μm at 1.22 eV. At 589 nm (2.10 eV) it is 46 per μm.", "Some polarisation reaches 1 per μm at 0.88 eV, and at 1.14 eV all of them do, a spread of 0.26 eV. The first polarisation lies along b and the last nearly perpendicular to the ab plane, 90° apart.", "Up to 8 eV, the mean ε₂ has peaks of 11 at 1.4 eV, 8.6 at 1.9 eV, 4.1 at 4.0 eV and 3.3 at 6.7 eV.", "With the ions held, the mean permittivity is 7.52 in the static limit, for a long-wave index of 2.74 and a birefringence of 0.641. At 589 nm the mean refractive index is 1.69 (2.26 at 39° from c, 1.14 at 39° from a and 1.64 along b), with a birefringence of 1.122. That photon's energy lies above the direct gap, so the index there is the real part of a complex one, and can change fast with the wavelength. The mean index doesn't rise from 656 nm to 486, where it is 2.79 and 1.57, so it has no Abbe number.", "Sunlight (AM1.5G) offers 52.5 mA/cm² above the band gap of 0.84 eV, of which a film 500 nm thick on a mirror, with no reflection at its front, absorbs 50.5. With only the radiative loss of a perfect absorber with that gap, the film's efficiency would be 25.7%.", "The shift exceeds the gap that it corrects, so the strength of the absorption near the edge is uncertain. In a magnet one shift for all transitions is crude, and those within an ion's own shell, which colour many such crystals, are missing.", "The remaining notes are on the crystal's structure and ground state.", "The crystal's relaxation began in space group P321 with 12 atoms in the primitive cell, and didn't keep that symmetry.", "The gap depends on the magnetic order: on the k-points of the final runs in r²SCAN+U, an order with opposed spins at +5.0 meV per Co has a gap about 0.4 eV wider than the given order's.", "The crystal has moments on Pd, which has no U, and in our tests on such compounds so narrow a gap in r²SCAN+U was typically a seventh of HSE06's."], "on_the_method": {"known_error": "Our tests don't cover a spectrum that fails its checks."}}, "run_times": {"this_property": ["HSE06 single point with band energies, 2 runs (12 atoms, 64 k-points, spin-polarised): 71 s (bands at 5 k-points) and 76 s (bands at 7 k-points) on 16 vCPUs (AMD EPYC).", "PBEsol+U single point, 5 runs (12 atoms, 18 k-points, spin-polarised): 9 to 12 s each on 4 vCPUs (AMD EPYC), summing to 53 s.", "PBEsol+U search for the lowest filling of the orbitals (12 atoms, 18 k-points, spin-polarised, light settings): 24 s on 4 vCPUs (AMD EPYC).", "PBEsol+U single point (12 atoms, 18 k-points, spin-polarised): 12 s on 4 vCPUs (AMD EPYC).", "HSE06 single point with band energies (12 atoms, 64 k-points, bands at 7 k-points, spin-polarised): 3.5 min on 16 vCPUs (AMD EPYC).", "r²SCAN+U single point with independent-particle optics, 2 runs (12 atoms, 288 k-points, spin-polarised): 55 s (1 k-point for the optics, 30 empty bands) and 3.4 min (49 empty bands) on 16 vCPUs (AMD EPYC).", "Together these used 2.8 vCPU-hours."]}}